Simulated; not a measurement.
{"series": "Au adatoms on faces of Ni", "what_changes": "the face", "about": "These values are gathered from the members' own records, and the series may have further members that aren't given here. A pair of members is compared in the methods that have both. The methods disagree on it if two put it in opposite orders, each by more than any stated margin, and it's otherwise too close to tell if one is within that margin. Signs are counted likewise. A percentage is null where the mean size is within the margin. Agreement between methods doesn't show that they're right.", "quantities": [{"quantity": "barrier for hopping, in the easiest direction, in eV", "methods_and_checks": ["Plane-wave PAW in the DFT code. Sites and paths were searched on a learned potential that was corrected to each member's first method, and were converged in every semilocal one, while any hybrid's values are single points. A barrier for hopping is the highest saddle on the lowest route that was found from the adatom's lowest site to a copy of it, less that site's energy. On flat faces, mostly of metals, r²SCAN+rVV10's barriers have a median error of 26% against 87 measurements, which misses our mark of 20%."], "members": [{"member": "Ni(100)", "RPBE": 0.457, "r²SCAN+rVV10": 0.62}, {"member": "Ni(111)", "RPBE": 0.077, "r²SCAN+rVV10": 0.099}], "agreement": {"margin": 0.02, "r²SCAN+rVV10 against RPBE": {"on_each_member's_sign": {"agree": 2, "disagree": 0}, "on_each_pair's_order": {"agree": 1, "disagree": 0}, "mean_difference": 0.0925, "mean_absolute_difference_as_percent_of_the_mean_size": 34.6, "mean_absolute_difference_in_changes_between_members_as_percent_of_their_mean_size": 37.1}}}, {"quantity": "adsorption energy, in eV", "methods_and_checks": ["Plane-wave PAW in the DFT code. Sites and paths were searched on a learned potential that was corrected to each member's first method, and were converged in every semilocal one, while any hybrid's values are single points. An adsorption energy is from the clean slab and the free atom, and is negative where the atom binds. Against 26 measured adsorption energies of metal atoms, nearly all on metals, r²SCAN+rVV10's median error is 26% (0.53 eV; always guessing the measured median gives 15%), and it binds too strongly in 21. That misses our mark of 10%."], "members": [{"member": "Ni(100)", "RPBE": -2.833, "r²SCAN+rVV10": -4.012}, {"member": "Ni(111)", "RPBE": -2.543, "r²SCAN+rVV10": -3.591}], "agreement": {"margin": 0.02, "r²SCAN+rVV10 against RPBE": {"on_each_member's_sign": {"agree": 2, "disagree": 0}, "on_each_pair's_order": {"agree": 1, "disagree": 0}, "mean_difference": -1.11, "mean_absolute_difference_as_percent_of_the_mean_size": 41.4, "mean_absolute_difference_in_changes_between_members_as_percent_of_their_mean_size": 45.2}}}]}